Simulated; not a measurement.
{"formula": "Hf2ON2", "space_group": "I4/mmm", "property": "point defect", "of": {"defect": "O vacancy"}, "method": {"name": "DD-RSH-CAM supercell at one k-point, with the atoms held where r²SCAN left them after a search in PBEsol, and corrected for its size", "program": "VASP 6.6.1, with our DFT code for the band gap and the permittivities, and pydefect 0.10.1 for the correction", "known_error": "Seven anion vacancies' levels were 0.2 eV from measured ones on average."}, "notes": ["Charges from +2 to 0 were calculated, in a supercell of 60 atoms whose images lie 10.9 Å apart. There, at one mean-value k-point, away from Γ, VASP relaxed five defect structures with PBEsol, and then, with r²SCAN, the best at each charge that the defect held. A relaxation stops, often at its first step in the second functional, once it is predicted to gain under 4 meV more in the first or 8 meV in the second, and that gain is counted. One that runs out of steps may have up to 50 meV left. The size correction (after Kumagai and Oba) uses a static permittivity of 6.4 to 15.0 by axis.", "VASP then ran DD-RSH-CAM on three of the defect's structures and on the perfect cell, with the atoms held. Those are the states that were stable in r²SCAN or might become so, and the hybrid hasn't tested any other charge. The valence-band top is the perfect cell's highest level, moved by r²SCAN's step from its k-point to the true top, and the gap of 3.9 eV is DD-RSH-CAM's by our DFT code. These values leave out spin–orbit coupling, which hardly changes the ground state's gap. DD-RSH-CAM's share of exact exchange falls from 100% at short range to 20% at long range, which is the inverse of the crystal's electronic permittivity, and is half way between at 0.4 Å. Where a band edge is made of d levels whose shell isn't full, DD-RSH-CAM's gap can be far too wide: by 1 to 3 eV in the monoxides from MnO to NiO (Liu et al., 2020, J. Phys.: Condens. Matter 32, 015502). In our tests it is 0.7 eV too wide in TiO₂, whose shell is empty, and in LiCoO₂, whose cobalt has no moment, it is 6.5 eV where HSE06 gives 4.2.", "The remaining notes are on the crystal's structure and ground state.", "The gap in r²SCAN is typically 20 to 30% too narrow, by our tests."], "caution": "Some of these results are doubtful; see the notes after them.", "structure": {"cell": {"a": 3.991, "c": 10.852}, "sites": [["Hf", "4e", 0, 0, 0.179], ["O", "2a", 0, 0, 0], ["N", "4d", 0, 0.5, 0.25]], "relaxed_in": "r²SCAN", "starting_structure": "a calculated one from the Open Quantum Materials Database"}, "values": {"host_band_gap_eV": 3.86, "stable_charges": [2, 1, 0], "further_charges_may_be_stable": true, "transition_levels": [{"charges": "+2/+1", "above_valence_band_eV": 0.13, "below_conduction_band_eV": 3.73}, {"charges": "+1/0", "above_valence_band_eV": 2.18, "below_conduction_band_eV": 1.67}]}, "ground_state": {"method": "r²SCAN", "program": "our DFT code", "energy_above_hull_meV_per_atom": 46, "magnetic_order": "none"}, "notes_on_the_results": {"notes": ["As the Fermi level rises through the gap, the defect's charge goes from +2 to +1, then 0. (+2/+1) lies 0.13 eV above the valence-band top and 3.73 eV below the conduction-band bottom. (+1/0) lies 2.18 eV above the valence-band top and 1.67 eV below the conduction-band bottom. No negative state was found to be stable in the gap.", "Counting from the valence-band top, the study from r²SCAN's energies, in HSE06's gap of 3.0 eV, has (+1/0) at 1.60 eV. That puts (+1/0) 1.43 eV below HSE06's conduction-band bottom.", "At a charge of +2, its 2 nearest Hf (at first 1.94 Å away) move about 0.15 Å outwards. At a charge of +1, with one unpaired electron and 94% of the atoms' spin on two Hf, its 2 nearest Hf (at first 1.94 Å away) move about 0.05 Å outwards. At a charge of 0, its 2 nearest Hf (at first 1.94 Å away) move about 0.05 Å inwards.", "At a charge of +2, DD-RSH-CAM leaves a force of 1.1 eV/Å, net of any in the perfect cell, on an atom, so that state might gain up to some tenths of an eV by relaxing.", "No run was made at a negative charge, since the search stops where PBEsol shows no level of the defect's own for more electrons, so such a state isn't ruled out. That near the valence-band top, and at so high a charge, (+2/+1) may not lie in the gap at all, given the error of the correction for the cell's size.", "The remaining notes are on the crystal's structure and ground state.", "The crystal's relaxation began in space group C2/m with 5 atoms in the primitive cell, and ended within 0.03 Å of the higher symmetry of space group I4/mmm.", "The crystal lies 46 meV per atom above another structure of this formula, one from the Materials Project in space group P1."]}, "run_times": {"this_property": ["Our DFT code, r²SCAN DFPT permittivity and Born charges with their ground state (5 atoms, 192 k-points, 768-point k-mesh for the field's response in a reduced basis, 2,160-point k-mesh for the sum of the electric susceptibility): 5.5 min on 4 vCPUs (AMD EPYC).", "Our DFT code, RPA@r²SCAN dielectric matrix at one q-point with its ground state (5 atoms, 9 k-points, 776 empty bands, 150 eV screening cutoff): 9 s on 4 vCPUs (AMD EPYC).", "Our DFT code, DD-RSH-CAM single point (5 atoms, 128 k-points): 24 s on 16 vCPUs (AMD EPYC).", "Our DFT code, DD-RSH-CAM's screened stand-in single point with band energies (5 atoms, 128 k-points, bands at 5 k-points): 48 s on 16 vCPUs (AMD EPYC).", "Our DFT code, r²SCAN single point, 2 runs (5 atoms): 4 s (128 k-points) and 6 s (512 k-points) on 4 vCPUs (AMD EPYC).", "Our DFT code, HSE06 single point with band energies (5 atoms, 128 k-points, bands at 5 k-points): 42 s on 16 vCPUs (AMD EPYC).", "Our DFT code, r²SCAN single point with band energies (5 atoms, 243 k-points, bands at 4 k-points): 5 s on 4 vCPUs (AMD EPYC).", "Our DFT code, r²SCAN DFPT Γ-point phonons, permittivity and Born charges with their ground state (5 atoms, 192 k-points, 768-point k-mesh for the field's response in a reduced basis, 2,160-point k-mesh for the sum of the electric susceptibility): 2.3 min on 16 vCPUs (AMD EPYC).", "pydefect, finite-size charge corrections, 7 runs: 2 s each on 4 vCPUs, summing to 14 s.", "Its runs, timed or not, include those on the perfect crystal, and the semilocal search for the defect's structures."]}}